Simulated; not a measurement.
{"formula": "ScTi3", "space_group": "Pmm2", "property": "orbital make-up of the electronic states", "method": {"name": "r²SCAN, with Löwdin's projections of the states", "program": "our DFT code", "known_error": "In our tests on 61 crystals, our DFT code and VASP agreed within 0.05 eV on a centre and 1 point on a share nine times in ten, but another choice of orbitals often changes a share by 10 to 60% of itself, and typically moves a centre by 0.1 eV, or by 0.3 for an early metal's d and 0.7 for a metal's p."}, "notes": ["Our DFT code projects the states on free atoms' orbitals, made orthogonal by Löwdin's method, and our own script averages over energy, so counts and shares are approximate.", "A shell's centre is the mean energy of the middle 80% of its filled states, over all its element's atoms, and its marks are the means around their 10% and 90% points. Its count includes its share of the bonds, so a formally empty shell has one too.", "Energies are from the Fermi level, and states are counted down to −17 eV. A shell may have gaps between its marks, so its centre is a mean and needn't be a level. Weight in a distant band can pull a mark far out, and the centre too.", "Densities of states are of both spins, and are converged to about 5%, except beside narrow peaks and in dips. Those at the Fermi level are averaged over about 0.1 eV, so beside a steep edge they take in its tail.", "The rest of the states lies in shells that aren't named, such as most elements' outer s, or in no orbital, as between the atoms. Most metals' empty p shells aren't projected on, so their neighbours' counts and shares take in part of that weight.", "The d shell of Sc is wide enough to take in part of the neighbours' states, so its weight in the filled states and at the Fermi level can be too high."], "caution": "The crystal's structure or ground state is in some doubt; see the notes after the results.", "values": {"filled_shells": {"Sc 3d": {"electrons_per_atom": 2.0, "centre_eV": -1.22, "lower_mark_eV": -2.5, "upper_mark_eV": -0.3}, "Ti 3d": {"electrons_per_atom": 2.9, "centre_eV": -1.11, "lower_mark_eV": -2.2, "upper_mark_eV": -0.3}}, "states_at_the_fermi_level_per_eV_per_atom": 0.7, "mean_states_per_eV_per_atom_in_ranges_from_the_fermi_level": {"−1.5 to 0 eV": 1.39, "−0.3 to 0 eV": 0.95, "0 to 0.3 eV": 0.78, "0 to 1.5 eV": 1.69}, "shares_at_the_fermi_level_percent": {"Ti 3d": 76, "Sc 3d": 12, "the rest": 12}, "states_at_the_fermi_level_per_eV_per_atom_of_its_element": {"Sc 3d": 0.34, "Ti 3d": 0.71}}, "structure": {"cell": {"a": 3.021, "b": 4.735, "c": 5.28}, "sites": [["Sc", "1a", 0, 0, 0], ["Ti", "1b", 0, 0.5, 0.3402], ["Ti", "1c", 0.5, 0, 0.4984], ["Ti", "1d", 0.5, 0.5, 0.811]], "relaxed_in": "r²SCAN", "starting_structure": "a calculated one from the Alexandria database"}, "ground_state": {"method": "r²SCAN", "program": "our DFT code", "energy_above_hull_meV_per_atom": 78, "magnetic_order": "antiferromagnetic"}, "notes_on_the_results": {"notes": ["Within 1.5 eV of the Fermi level the density of states, per eV and atom and averaged over about 0.1 eV, is highest (2.57) at +1.20 eV. Within 1.5 eV of the Fermi level it is lowest (0.70) at the Fermi level.", "The remaining notes are on the crystal's structure and ground state.", "DFT often gives a metal weak moments that the real one lacks, so this one's may not be real."]}, "run_times": {"this_property": ["Our DFT code, r²SCAN single point with density of states (8 atoms, 392 k-points, 2,366-point k-mesh for the density of states, spin-polarised): 94 s on 16 vCPUs (AMD EPYC)."]}}